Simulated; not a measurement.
{"formula": "KLi6RuO6", "space_group": "R-3m", "property": "effective masses", "method": {"name": "r²SCAN without spin–orbit coupling or phonons, as the bare bands' conductivity masses, averaged over each edge's carriers at 300 K", "program": "The DFT code and BoltzTraP2 26.3.1"}, "notes": ["A carrier's mass is the harmonic mean over directions.", "The distance to the next band is the least at one k-point, among the states within 0.1 eV of the edge.", "The moments are held in their order, which a real crystal may have lost at 300 K. Another order, even of nearly the same energy, can halve or double a heavy mass.", "Values are capped at 50 mₑ. A heavier mass is only rough, and the interpolation's noise can make it far too light.", "The remaining notes are on the crystal's structure and ground state.", "r²SCAN can choose the wrong magnetic order, or give one to a crystal that really has none."], "caution": "Some of these results are doubtful; see the notes after them.", "structure": {"cell": {"a": 8.136, "c": 7.091}, "sites": [["K", "3a", 0, 0, 0], ["Li", "18g", 0.3395, 0, 0.5], ["Ru", "3b", 0, 0, 0.5], ["O", "18h", 0.1172, 0.8828, 0.6555]], "relaxed_in": "r²SCAN", "starting_structure": "a calculated one from the Open Quantum Materials Database"}, "values": {"electron_mass_mₑ": "over 50", "electron_masses_by_direction_mₑ": {"in the ab plane": "over 50", "along c": "over 50"}, "electron_density_of_states_mass_mₑ": 25, "effective_density_of_conduction_states_at_300_K_per_cm3": 3.1e+21, "distance_to_the_next_conduction_band_of_its_spin_eV": 0.0, "hole_mass_mₑ": 11, "hole_masses_by_direction_mₑ": {"in the ab plane": 8.7, "along c": 20}, "hole_density_of_states_mass_mₑ": 20, "effective_density_of_valence_states_at_300_K_per_cm3": 2.3e+21, "distance_to_the_next_valence_band_of_its_spin_eV": 0.0}, "ground_state": {"method": "r²SCAN", "program": "dft", "energy_above_hull_meV_per_atom": 0, "magnetic_order": "antiferromagnetic"}, "notes_on_the_results": {"notes": ["Electrons: 52 mₑ in the ab plane and 59 along c, with a harmonic mean of 54. Their density-of-states mass, with all bands and valleys, is 24.6 mₑ. At the edge's own wavevector, the next band of its spin lies 0.08 eV higher. Among the states within 0.1 eV of the edge, that vertical distance falls to zero.", "The gap of these bands, 1.92 eV, is well under HSE06's, 3.26, so their edges may be other states than the real ones, or have other shapes.", "The magnetic cell is twice as large as the crystal's primitive cell. That folds the bands, so the next band can be the same one, brought from another wavevector.", "The remaining notes are on the crystal's structure and ground state.", "Without a U, the gap in r²SCAN of a compound with moments on an open d shell can be several times too narrow.", "The ground state leaves out spin–orbit coupling, which is strong on Ru, and can change or remove the moments, and with them the order and any gap."], "on_the_method": {"known_error": "We have no test on magnets or on bands as narrow as its electrons' and holes', whose masses depend strongly on the functional, and whose real carriers often hop as small polarons."}}, "run_times": {"this_property": ["r²SCAN single point with band energies, 5 runs (28 atoms, 175 k-points, spin-polarised): from 7 s (bands at 26 k-points) to 38 s (bands at 320 k-points) on 16 vCPUs (AMD EPYC), summing to 2.0 min.", "BoltzTraP2, band interpolation and Boltzmann transport (28 atoms, 14 bands, 306 irreducible k-points): 5 s on 4 vCPUs (AMD EPYC).", "Together these used 32 vCPU-minutes."]}}